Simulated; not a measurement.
{"material": "amorphous ZrO₂", "defect": "Lu in place of Zr", "method": "These results are calculated by density functional theory, in the hybrid HSE06 unless a key names another functional. The film is modelled by 6 periodic cells, with no surface, which were chosen from 12 for a low energy and a wide gap. First the learned potential PET-MAD-S 1.6 quenched them from the melt at about 70 K/ps, with springs to keep hot anions from pairing. r²SCAN then aged each by keeping whichever of over 100 local disturbances lowered it, and r²SCAN+rVV10 relaxed it to zero stress. Plain r²SCAN then relaxed its atoms once more. Each site is a random Zr atom of a cell. The film only relaxes about the defect, and isn't melted or annealed with it, so an impurity that was there during growth may be bonded otherwise. Our plane-wave PAW DFT code relaxed each charge at fixed volume and spin, first in r²SCAN (500 eV) from distorted starts and from the neighbouring charges' structures, and then in HSE06 (450 eV) from the best of those, at Γ. Spin–orbit coupling and zero-point motion are left out. Charged cells have Kumagai and Oba's correction, and vertical levels that of Gake et al., both in our own code, with the film's dielectric constants from perturbation theory in r²SCAN, at Γ in one to three of its cells.", "known_error": "In our tests, mostly on vacancies, H and main-group guests in oxides and nitrides, a site's thermodynamic level in HSE06 moved by 0.05 eV in VASP at the same structures (root mean square), by 0.2 in a cell four times as large, and by 0.2 with 60% more starts, which moved a mean of six sites by 0.1. Most hardly moved, and a few by 1 eV or more. Those starts moved HSE06's vertical levels by 0.4 eV, and formation energies in both HSE06 and r²SCAN by 0.2, apart from two sites in Si₃N₄. Where we compared them, HSE06's gaps of such cells lay from about 1.5 eV under measured ones (SiO₂ and AlN) to about 1 over (Nb₂O₅), so whether a level near an edge is in a real film's gap isn't settled.", "check_against_measurements": "In HSE06, eleven vertical levels in amorphous oxides were 0.9 eV from measured absorption, photoemission and detrapping energies (root mean square), which misses our bar of 0.6, though an absorption also has the attraction that these leave out. The error in a change was 1.2 eV, against 2.1 for predicting none. HSE06's thermodynamic levels in two silicate glasses failed against redox potentials in melts: under 80% of pairs were in order, and changes were worse than predicting none. A melt compensates each charge and these cells don't, and the errors follow the defect's charge, by about 1 eV for each unit.", "definitions": "A level is the Fermi level at which two relaxed charges are equal in energy, whatever barrier lies between them. A vertical level keeps the atoms of its first charge, and has no attraction between electron and hole. Each method's edges are its own highest filled and lowest empty levels of the same cell with nothing added. They can be tail states, and they and the film's own traps can lie on the miscoordinated atoms that a fast quench leaves. U is the level at which a charge gains an electron less that at which it loses one. It is given only at sites where every carrier is on or beside the defect, and the spin on the Lu changes in both steps with no bond between anions made or broken, so its mean needn't be the difference of the mean levels. A carrier counts as spread if under about half of it lies in a sphere of 15 atoms' volume. So small a cell can't hold a shallow, hydrogen-like state. A state with no unpaired electron is spin-restricted. Each method has its own state of each charge, which is the lowest that it found, except that one with a spread carrier has to be 0.7 eV lower to count, and one with a carrier trapped elsewhere 0.5 eV. Charges that weren't tried can be lower, as the film itself can trap further carriers. A bond is any contact within 0.45 Å of the covalent radii's sum that no third atom bridges at over 80°. Formation energies have the Fermi level at the method's own valence edge, and exchange atoms with hcp Lu and ω-Zr. They leave out what the glass itself gained, where undoing the defect shows a gain. If the Lu held all the change, its formal valence would be the charge plus 4. An atom's spin or share is that in its Voronoi cell.", "charges_tried": ["0", "−1"], "site": "5 of 6", "place_angstrom": [1.42, 8.63, 6.53], "bonds_of_the_Zr_that_was_there_in_r2scan": "O at 1.98, O at 2.10, O at 2.16, O at 2.17, O at 2.21, O at 2.24, O at 2.43 Å", "the_host_cells_atoms_by_number_of_bonds_in_r2scan": {"O": {"2": 2, "3": 42, "4": 27, "5": 1}, "Zr": {"5": 1, "6": 13, "7": 16, "8": 6}}, "structure_before_relaxing_made_from_the_r2scan_host": {"lattice_angstrom": [[11.204, 0.225, 0.148], [0.222, 10.818, -0.21], [0.147, -0.21, 11.094]], "positions_angstrom": {"O1": [10.89, 10.2, 6.5], "O2": [0.36, 4.47, 8.98], "O3": [2.7, 1.7, 4.26], "O4": [1.97, 10.28, 7.81], "O5": [10.08, 2.82, 10.54], "O6": [5.48, 2.83, 4.78], "O7": [5.04, 0.45, 3.21], "O8": [6.17, 8.89, 4.09], "O9": [1.92, 9.09, 10.5], "O10": [4.14, 3.15, 9.76], "O11": [0.84, 1.11, 2.37], "O12": [7.77, 1.85, 2.73], "O13": [2.63, 1.55, 0.39], "O14": [1.19, 3.8, 0.32], "O15": [4.67, 7.08, 9.78], "O16": [3.24, 2.9, 6.46], "O17": [1.28, 7.68, 4.29], "O18": [2.52, 5.21, 7.84], "O19": [7.47, 0.06, 6.06], "O20": [2.7, 5.44, 1.47], "O21": [10.28, 1.81, 4.56], "O22": [6.87, 7.38, 0.7], "O23": [0.3, 4.13, 6.04], "O24": [10.19, 2.56, 7.76], "O25": [10.8, 9.93, 1.43], "O26": [4.38, 7.54, 1.71], "O27": [7.12, 6.85, 3.22], "O28": [11.03, 7.25, 10.78], "O29": [4.79, 0.23, 5.97], "O30": [9.69, 4.94, 4.52], "O31": [9.7, 10.87, 9.05], "O32": [9.7, 5.46, 0.85], "O33": [10.07, 2.91, 2.05], "O34": [9.14, 7.84, 1.9], "O35": [2.51, 10.11, 5.38], "O36": [2.15, 5.13, 4.26], "O37": [9.0, 8.88, 10.55], "O38": [9.23, 0.97, 0.76], "O39": [6.36, 2.26, 7.9], "O40": [8.51, 8.19, 6.68], "O41": [6.8, 10.05, 9.03], "O42": [8.43, 10.26, 3.4], "O43": [9.81, 7.74, 4.38], "O44": [4.18, 0.34, 8.48], "O45": [7.2, 5.64, 5.64], "O46": [0.42, 6.78, 6.59], "O47": [3.89, 7.79, 4.62], "O48": [4.35, 9.53, 10.66], "O49": [1.83, 1.82, 8.64], "O50": [10.95, 10.18, 3.94], "O51": [1.6, 7.66, 1.62], "O52": [2.91, 10.03, 2.82], "O53": [8.48, 4.42, 7.31], "O54": [7.82, 2.66, 5.45], "O55": [4.72, 5.53, 3.45], "O56": [4.66, 5.13, 5.95], "O57": [5.74, 7.42, 6.9], "O58": [7.32, 7.23, 9.29], "O59": [0.99, 1.46, 6.32], "O60": [2.79, 7.69, 7.61], "O61": [0.53, 0.34, 10.2], "O62": [7.14, 1.96, 10.75], "O63": [0.31, 8.46, 8.47], "O64": [6.81, 9.99, 0.74], "O65": [9.6, 6.25, 8.82], "O66": [7.54, 4.67, 2.09], "O67": [2.15, 6.25, 10.26], "O68": [5.98, 4.94, 8.21], "O69": [3.77, 3.03, 2.38], "O70": [11.19, 6.23, 2.79], "O71": [7.97, 4.44, 10.28], "O72": [5.27, 4.54, 0.44], "Zr73": [6.42, 3.89, 6.37], "Zr74": [3.07, 7.94, 0.08], "Zr75": [6.74, 1.24, 4.27], "Zr76": [5.82, 5.89, 1.76], "Zr77": [6.13, 8.51, 10.31], "Zr78": [9.62, 4.12, 9.04], "Zr79": [8.42, 3.24, 0.89], "Zr80": [3.2, 1.03, 2.34], "Zr81": [0.26, 2.06, 0.53], "Zr82": [7.96, 0.06, 10.62], "Zr83": [11.11, 0.8, 8.26], "Zr84": [11.08, 8.49, 2.81], "Zr85": [0.84, 6.49, 8.65], "Zr86": [8.92, 6.85, 10.73], "Zr87": [10.99, 9.47, 10.43], "Zr88": [6.07, 3.49, 9.68], "Zr89": [9.68, 0.8, 2.75], "Zr90": [4.27, 6.28, 7.85], "Zr91": [3.67, 3.69, 4.51], "Zr92": [6.09, 0.3, 7.6], "Zr93": [0.67, 5.75, 0.69], "Zr94": [7.34, 8.83, 2.36], "Zr95": [0.93, 0.61, 4.47], "Zr96": [1.55, 3.49, 7.53], "Zr97": [9.26, 9.5, 5.44], "Zr98": [7.84, 6.55, 7.5], "Zr99": [3.29, 3.73, 0.51], "Zr100": [2.96, 0.88, 6.88], "Zr101": [2.69, -0.08, 9.9], "Zr102": [9.7, 3.31, 5.79], "Zr103": [9.01, 5.92, 2.86], "Zr104": [5.75, 6.85, 4.9], "Zr105": [2.85, 6.77, 3.14], "Zr106": [4.32, 9.78, 4.24], "Zr107": [0.25, 5.83, 4.84], "Lu108": [1.42, 8.63, 6.53]}}, "gap_in_hse06_ev": 5.26, "gap_in_r2scan_ev": 4.09, "levels": [{"charges": "0/−1", "above_valence_edge_in_hse06_ev": 1.2, "below_conduction_edge_in_hse06_ev": 4.06, "above_valence_edge_in_r2scan_ev": 0.54, "notes_on_hse06": ["Here the spin changes on the atoms beside the Lu, and hardly on the Lu itself."]}], "vertical_levels": [{"from_charge": "0", "to_charge": "−1", "above_valence_edge_in_hse06_ev": 2.87, "below_conduction_edge_in_hse06_ev": 2.39}, {"from_charge": "−1", "to_charge": "0", "above_valence_edge_in_hse06_ev": 0.04, "below_conduction_edge_in_hse06_ev": 5.22}], "states_in_hse06": [{"charge": "0", "unpaired_electrons": 1, "carriers": "on or beside the defect", "lowest_of_the_charges_tried_at_fermi_levels": "below 1.20 eV", "formation_energy_in_r2scan_ev": 1.97, "bonds_of_the_added_Lu": "O at 2.19, O at 2.23, O at 2.24, O at 2.24, O at 2.26, O at 2.37, O at 2.40 Å", "atoms_with_most_spin": [{"atom": "O60", "spin": 0.72, "from_the_added_atom_angstrom": 2.2, "bonds": "Zr at 2.17, Lu at 2.24, Zr at 2.32 Å"}, {"atom": "O18", "spin": 0.24, "from_the_added_atom_angstrom": 3.8, "bonds": "Zr at 2.07, Zr at 2.07, Zr at 2.32 Å"}], "unpaired_electrons_tried_in_either_method": [1], "starts": {"HSE06": 3, "r²SCAN": 9}, "largest_force_ev_per_angstrom": 0.011, "relaxed_positions_of_atoms_that_moved_over_0.15_angstrom": {"O10": [4.13, 3.33, 9.72], "O18": [2.51, 5.31, 7.71], "O60": [2.67, 7.49, 7.74], "Zr90": [4.38, 6.17, 7.89], "Lu108": [1.3, 8.65, 6.4]}}, {"charge": "−1", "unpaired_electrons": 0, "lowest_of_the_charges_tried_at_fermi_levels": "above 1.20 eV", "formation_energy_in_r2scan_ev": 2.51, "correction_included_in_hse06_ev": 0.02, "bonds_of_the_added_Lu": "O at 2.14, O at 2.21, O at 2.24, O at 2.25, O at 2.30, O at 2.35, O at 2.44 Å", "unpaired_electrons_tried_in_either_method": [0], "starts": {"HSE06": 1, "r²SCAN": 7}, "largest_force_ev_per_angstrom": 0.028, "relaxed_positions_of_atoms_that_moved_over_0.15_angstrom": {"O60": [2.74, 7.59, 7.77]}}]}